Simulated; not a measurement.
{"formula": "Sr2Ni3RhSb4", "space_group": "P-4m2", "property": "plasma frequency and Fermi velocity", "method": {"name": "r²SCAN", "program": "The DFT code and BoltzTraP2 26.3.1", "known_error": "In our tests on 28 metals, its plasma frequencies missed the measured ones by 13% in the median and were mostly too high, most of all in the magnets Fe and FeSn, at 1.7 and 2.6 times the measured."}, "notes": ["BoltzTraP2 interpolated the bands from 11700 irreducible k-points. The sums over the Fermi surface are at 300 K, without spin–orbit coupling. The plasma frequency is Drude's, unscreened. All electrons are taken to have one mean free path λ, which isn't calculated. Correlations that make electrons heavier are left out."], "values": {"plasma_frequency_eV": 3.79, "rms_fermi_velocity_1e5_m_per_s": 4.23, "resistivity_times_mean_free_path_1e-16_ohm_m2": 15.7, "lowest_plasma_frequency_eV": 2.06, "highest_plasma_frequency_eV": 4.4, "resistivity_times_mean_free_path_along_best_axis_1e-16_ohm_m2": 11.8, "resistivity_times_mean_free_path_along_worst_axis_1e-16_ohm_m2": 47.9}, "structure": {"cell": {"a": 4.537, "c": 10.212}, "sites": [["Sr", "2g", 0, 0.5, 0.2454], ["Ni", "1a", 0, 0, 0], ["Ni", "2g", 0, 0.5, 0.6201], ["Rh", "1b", 0.5, 0.5, 0], ["Sb", "1c", 0.5, 0.5, 0.5], ["Sb", "1d", 0, 0, 0.5], ["Sb", "2g", 0, 0.5, 0.8717]], "relaxed_in": "r²SCAN", "starting_structure": "a calculated one from the Alexandria database"}, "ground_state": {"method": "r²SCAN", "program": "dft", "energy_above_hull_meV_per_atom": 15, "magnetic_order": "none"}, "notes_on_the_results": {"notes": ["The plasma frequency is 4.40 eV in the ab plane and 2.06 along c, with a root mean square of 3.79. On their own k-mesh, these sums have 0.64 states per eV and atom at the Fermi level.", "The resistivity times λ is 11.8 × 10⁻¹⁶ Ω m² in the ab plane and 47.9 along c, with a harmonic mean of 15.7."]}, "run_times": {"this_property": ["r²SCAN single point with band energies (10 atoms, 216 k-points, bands at 50 k-points): 33 s on 4 vCPUs (AMD EPYC).", "r²SCAN single point with band energies, 24 runs (10 atoms, 216 k-points): from 18 s (bands at 105 k-points) to 70 s (bands at 809 k-points) on 16 vCPUs, summing to 19 min.", "BoltzTraP2, band interpolation and Boltzmann transport, 5 runs (10 atoms, 7 bands): from 4 s (105 irreducible k-points) to 20 s (1,617 irreducible k-points) on 4 vCPUs (Intel Xeon), summing to 40 s.", "BoltzTraP2, band interpolation and Boltzmann transport, 2 runs (10 atoms, 7 bands): 97 s (4,356 irreducible k-points) and 13 min (11,700 irreducible k-points) on 32 vCPUs (AMD EPYC).", "Together these used 13 vCPU-hours."]}}